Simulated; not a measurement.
{"formula": "Nb3VMo", "space_group": "C2/m", "property": "relaxed structure and formation energy", "method": {"name": "r²SCAN", "program": "dft", "known_error": "On magnetic metals in our tests, it missed measured formation enthalpies by 0.08 eV per atom and volumes by 2% on average. Its competing phases and elements may have used any of our builds. Put on one zero, their energies agreed within 0.13 meV per atom in nine of ten, but about one magnetic run in fifty ended in another state."}, "notes": ["A learned potential took the relaxation's first steps, and DFT finished it. No distortion of lower symmetry was looked for, except any that an order of spins or orbitals brings, so the crystal may be unstable against one.", "The hull is built from a list of measured and predicted phases of these elements, in the same method. Most of those were relaxed by a learned potential and then loosely by DFT, which in a few left the potential's cell as it was.", "In our tests the cohesive energies of 22 transition metals missed by 0.4 eV per atom on average, and a compound carries its elements' errors in proportion.", "The states at the Fermi level are averaged over about 0.1 eV.", "A label such as Nb1 counts that element's sites, in the structure's order.", "The formation energy is relative to bcc Nb, bcc V and bcc Mo.", "Our list of phases has no other structure of this formula, so none was compared.", "r²SCAN can give a metal moments that are too large, or that the real one lacks, and can choose the wrong order."], "caution": "Some of these results are doubtful; see the notes after them.", "structure": {"cell": {"a": 13.3, "b": 4.584, "c": 5.548, "beta": 97.65}, "sites": [["Nb", "4i", 0.006, 0, 0.2537], ["Nb", "4i", 0.2027, 0, 0.6508], ["Nb", "4i", 0.3958, 0, 0.0514], ["V", "4i", 0.4029, 0, 0.5498], ["Mo", "4i", 0.1993, 0, 0.1533]], "relaxed_in": "r²SCAN", "before_relaxation": {"source": "a calculated one from the Alexandria database", "space_group": "C2/m", "cell": {"a": 13.212, "b": 4.59, "c": 5.614, "beta": 97.2}, "sites": [["Nb", "4i", 0.0051, 0, 0.2556], ["Nb", "4i", 0.203, 0, 0.6504], ["Nb", "4i", 0.3962, 0, 0.0503], ["V", "4i", 0.4057, 0, 0.5467], ["Mo", "4i", 0.1996, 0, 0.154]]}}, "values": {"formation_energy_eV_per_atom": -0.04, "energy_above_hull_meV_per_atom": 40, "cohesive_energy_eV_per_atom": 5.96, "band_gap_eV": 0.0, "states_at_fermi_level_per_eV_per_atom": 0.91, "unenhanced_sommerfeld_coefficient_mJ_per_K2_per_mol_of_atoms": 2.16, "density_g_per_cm3": 8.43, "volume_Å3_per_atom": 16.76, "magnetic_order": "antiferromagnetic", "kind_of_order_is_decided_in_this_method": true, "net_moment_μB_per_formula_unit": 0.0, "dimensions_of_bonding": 3, "is_polar": false, "nearest_neighbours_Å": {"Nb–Mo": 2.7, "V–V": 2.71}, "neighbours": {"Nb1": "2 Mo at 2.70 and 3.30 Å, 4 V (2 at 2.75 and 2 at 3.23 Å) and 8 Nb at 2.76 to 3.23 Å", "Nb2": "4 Mo (1 at 2.75 and 3 at 2.79 Å), 3 V (1 at 2.79 and 2 at 2.84 Å) and 7 Nb at 2.89 to 3.21 Å", "Nb3": "3 Mo (1 at 2.75 and 2 at 2.79 Å), 3 V (1 at 2.75, 1 at 2.80 and 1 at 3.24 Å) and 8 Nb at 2.87 to 3.23 Å", "V": "1 V at 2.71 Å, 10 Nb (7 at 2.75 to 2.84 and 3 at 3.23 to 3.24 Å) and 3 Mo (2 at 3.23 and 1 at 3.25 Å)", "Mo": "9 Nb (8 at 2.70 to 2.79 and 1 at 3.30 Å), 3 V (2 at 3.23 and 1 at 3.25 Å) and 2 Mo at 3.25 Å"}, "lowest_mixture_of_other_formulas": [{"formula": "Nb2Mo", "space_group": "I4/mmm", "share_of_atoms": 0.4, "formation_energy_eV_per_atom": -0.1, "structure_is_from": "Alexandria"}, {"formula": "Nb2V3Mo", "space_group": "R-3m", "share_of_atoms": 0.4, "formation_energy_eV_per_atom": -0.1, "structure_is_from": "Alexandria"}, {"formula": "Nb", "share_of_atoms": 0.2}], "energy_above_that_mixture_meV_per_atom": 40}, "notes_on_the_results": {"notes": ["Against the structure on which the magnetic orders were first compared, the lowest one's relaxation strains the crystal by up to 1.4%."]}, "run_times": {"relaxation_and_ground_state": ["The learned potential PET-OMat, first guess at the structure, which DFT may not use (10 atoms): 10 s on 4 vCPUs (AMD EPYC).", "r²SCAN single point, 2 runs (10 atoms): 9 s (192 k-points, light settings) and 20 s (60 k-points, spin-polarised) on 4 vCPUs.", "r²SCAN single point, 20 runs (spin-polarised): from 6 s (10 atoms, 192 k-points, light settings) to 48 s (20 atoms, 288 k-points) on 16 vCPUs, summing to 6.3 min.", "r²SCAN relaxation, 7 runs (spin-polarised): from 21 s (10 atoms, 240 k-points, 6 steps) to 2.1 min (20 atoms, 288 k-points, 5 steps) on 16 vCPUs, summing to 7.4 min.", "r²SCAN single point with band energies (20 atoms, 288 k-points, bands at 232 k-points, spin-polarised): 63 s on 16 vCPUs (AMD EPYC).", "Together these used 4.0 vCPU-hours."]}}